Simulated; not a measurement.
{"formula": "SrZr(BO3)2", "space_group": "R-3", "property": "orbital make-up of the electronic states", "method": {"name": "r²SCAN, with Löwdin's projections of the states", "program": "our DFT code", "known_error": "In our tests on 61 crystals, our DFT code and VASP agreed within 0.05 eV on a centre and 1 point on a share nine times in ten, but another choice of orbitals often changes a share by 10 to 60% of itself, and typically moves a centre by 0.1 eV, or by 0.3 for an early metal's d and 0.7 for a metal's p."}, "notes": ["Our DFT code projects the states on free atoms' orbitals, made orthogonal by Löwdin's method, and our own script averages over energy, so counts and shares are approximate.", "A shell's centre is the mean energy of the middle 80% of its filled states, over all its element's atoms, and its marks are the means around their 10% and 90% points. Its count includes its share of the bonds, so a formally empty shell has one too.", "What a shell has below the lowest energy that is counted, as in the 2s bands of N, O and F, is left out, so its count can be short.", "Energies are from the valence-band top, and states are counted down to −12 eV. A shell may have gaps between its marks, so its centre is a mean and needn't be a level. Weight in a distant band can pull a mark far out, and the centre too.", "The shares of the highest filled and the lowest empty state are means over any states that are degenerate with them. Those within 0.3 eV can differ, since a flatter band nearby can outweigh that state.", "The rest of the states lies in shells that aren't named, such as most elements' outer s, or in no orbital, as between the atoms. Most metals' empty p shells aren't projected on, so their neighbours' counts and shares take in part of that weight.", "The empty d shell of Sr is projected on for the shares, and not for the counts.", "The d shell of Sr is wide enough to take in part of the neighbours' states, so its weight in the filled states can be too high.", "The remaining notes are on the crystal's structure and ground state.", "The gap in r²SCAN is typically 20 to 30% too narrow, by our tests."], "structure": {"cell": {"a": 5.049, "c": 16.655}, "sites": [["Sr", "3a", 0, 0, 0], ["Zr", "3b", 0, 0, 0.5], ["B", "6c", 0, 0, 0.2401], ["O", "18f", 0.0375, 0.4268, 0.908]], "relaxed_in": "r²SCAN", "starting_structure": "a calculated one, made by putting other elements into a structure from the Materials Project or the Crystallography Open Database and relaxing it with the learned potential PET-OMat"}, "values": {"filled_shells": {"Zr 4d": {"electrons_per_atom": 1.7, "centre_eV": -3.43, "lower_mark_eV": -5.9, "upper_mark_eV": -1.1}, "B 2p": {"electrons_per_atom": 1.0, "centre_eV": -4.14, "lower_mark_eV": -5.1, "upper_mark_eV": -2.8}, "O 2p": {"electrons_per_atom": 5.0, "centre_eV": -2.44, "lower_mark_eV": -5.3, "upper_mark_eV": -0.4}}, "shares_within_0.3_eV_of_the_valence_band_top_percent": {"O 2p": 95, "Zr 4d": 2, "Sr 4d": 1, "the rest": 2}, "shares_within_0.3_eV_of_the_conduction_band_bottom_percent": {"Zr 4d": 80, "O 2p": 10, "B 2p": 5, "Sr 4d": 2, "the rest": 3}, "shares_of_the_highest_filled_state_percent": {"O 2p": 98, "the rest": 2}, "shares_of_the_lowest_empty_state_percent": {"Zr 4d": 78, "O 2p": 7, "B 2p": 7, "Sr 4d": 6, "the rest": 2}}, "ground_state": {"method": "r²SCAN", "program": "our DFT code", "energy_above_hull_meV_per_atom": 0, "magnetic_order": "none"}, "run_times": {"this_property": ["Our DFT code, r²SCAN single point with density of states, 2 runs (10 atoms, 6×6×6 k-mesh, 13×13×13 k-mesh for the density of states): 11 to 13 s each on 16 vCPUs (AMD EPYC).", "Of these, the runs added for the analysis of the shells (methods run: r²SCAN) used 3.5 vCPU-minutes.", "Of these, the runs added for the analysis of the band edges (methods run: r²SCAN) used 2.9 vCPU-minutes.", "A calculation may also rest on runs that weren't added for it."]}}